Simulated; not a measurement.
{"what": "The passage of one In atom through monolayer 1H-MoS₂ with no defect.", "series": ["Metals through monolayer 1H-MoS₂ with no defect (the metal changes)", "In through monolayer 1H-MoS₂ with no defect, under biaxial tension (the strain changes)", "In through openings in monolayer 1H-MoS₂ (the opening changes)", "In through sheets with no defect (the sheet changes)"], "method": "Plane-wave PAW DFT in our DFT code, with a smooth cutoff about 450 eV, Gaussian smearing of 0.01 eV, a dipole correction and a search for lower electronic states at each minimum and top. Structures, and every value that names no other method, are from r²SCAN+rVV10 on Γ alone, at its own lattice constant. The values of HSE06+rVV10, rev-vdW-DF2, RPBE are single points at those structures, and not their own minima or saddles. HSE06's rVV10 has our DFT code's own fitted damping. RPBE has no dispersion. Each value under energies includes the change that r²SCAN+rVV10 gave on a Γ-centred 3×3 k-mesh. The periodic cell is neutral, with one guest, and the sheet free-standing, with no substrate, metal film or field. Energies are static, with no zero-point or thermal terms, and with collinear spin and no spin–orbit coupling.", "search": "The learned potential PET-MAD-S 1.6 proposed the structures: it dropped the atom on up to ten spots of each face (or of one, where they're alike) and put it at 16 random places in the sheet, all within 2.4 Å of the cell's middle, and relaxed 8 ways through, of which 2 had their minima relaxed in DFT. The minima and tops given here were then relaxed in r²SCAN+rVV10, with every atom free and the cell fixed, the tops by a climbing elastic band. The atom was also dropped on any of the usual sites that those lacked in r²SCAN+rVV10 itself. The path is the lowest over all those hops, which may be joined through copies by symmetry. Hops that looked far lower than the highest weren't climbed. No path was tried on which the atom stays behind in place of one of the sheet's, so a lower route may exist. The landings and the path were chosen on the coarser k-mesh. In choosing the deepest minimum, one more within 0.15 eV of the lowest was also compared on the finer one.", "lab_check": "The barriers are unchecked, as we found no measured one for a metal's passage through a known opening. Against related measurements, mostly on supported sheets or bulk crystals, r²SCAN+rVV10 missed two of our marks. Taking a top under the free atom's energy plus 0.3 eV as passable, it gave 4 of 5 reported outcomes (3 of them inferred with DFT's help), but not the only one that was blocked, Au at bilayer silica. For K on graphene it gave a binding 46% (0.46 eV) stronger, and a height just over 7% lower, than those on graphite, against marks of 25% and 7%. It met our marks on 6 bond lengths in graphene's holes (1.2% off on average; 4 are EXAFS fits of N-doped carbon powders) and on adatoms' sites and magnetism (5 of 6 right, but not Co's site).", "known_errors": "The search can miss a lower path or minimum. A second one, with other random starts and twice the effort, moved 5 of 58 random cases' barriers by over 0.1 eV: one down by 0.4 eV (53%), and four up by 8 to 14%. Another learned potential led DFT to a barrier over 0.1 eV lower in 2 of 27 (by 4 to 5%), and to such a deeper minimum in 1 of 28 (by 7% of its binding). Cells about twice as large moved 10 barriers by 0.05 eV on average (1.5% of their mean, but 45% of the smallest), and their binding energies by up to 7%, though the cases that depend most on the k-mesh weren't among them. In 4 cases VASP, on the same structures, differed by up to 0.02 eV in the barrier (at most 8%) and up to 0.13 eV in the binding energy (29% of that one).", "definitions": "A minimum counts if the guest has pulled none of the sheet's atoms from its place, or else only where no other was found. A landing is the lowest such one that an atom dropped from that side relaxed into, which can lie within the sheet, or at which the proposed paths stopped at over 2.1 Å from the middle on that side, if the way from there has the same top. A barrier is the path's top over that landing, so it leaves out the energy to get away again afterwards. The binding energy is the free atom's and the empty sheet's, less that of the deepest minimum that counts, which needn't lie on the path. A height is over the sheet's middle plane, as that lies about the atom. The solid metal is tetragonal In.", "empty_sheet": {"cell": "Mo27S54", "unstrained_lattice_constant_A": 3.172, "faces_are_alike": true, "widest_straight_channel_radius_to_the_nuclei_A": 1.83, "cell_moment_muB": {"r²SCAN+rVV10": 0.0, "HSE06+rVV10": 0.0, "rev-vdW-DF2": 0.0, "RPBE": 0.0}, "highest_filled_and_lowest_empty_level_from_the_upper_vacuum_eV": {"r²SCAN+rVV10": [-6.17, -4.39], "HSE06+rVV10": [-6.45, -4.27]}}, "free_atom_moment_muB": {"r²SCAN+rVV10": 1.0, "HSE06+rVV10": 1.0, "rev-vdW-DF2": 1.0, "RPBE": 1.0}, "energies": {"barrier_from_above_eV": {"r²SCAN+rVV10": 6.87, "HSE06+rVV10": 6.37, "rev-vdW-DF2": 6.95, "RPBE": 7.27}, "binding_energy_eV": {"r²SCAN+rVV10": 1.4, "HSE06+rVV10": 1.49, "rev-vdW-DF2": 1.27, "RPBE": 0.67}, "top_over_the_free_atom_eV": {"r²SCAN+rVV10": 5.47, "HSE06+rVV10": 4.89, "rev-vdW-DF2": 5.68, "RPBE": 6.6}, "deepest_minimum_over_the_solid_metal_eV": {"r²SCAN+rVV10": 1.24}, "top_over_the_solid_metal_eV": {"r²SCAN+rVV10": 8.12}}, "agreement": {"barrier_from_above": "The 4 functionals span 0.90 eV (13% of r²SCAN+rVV10's value), and agree on the sign.", "binding_energy": "The 4 functionals span 0.82 eV (59% of r²SCAN+rVV10's value), and agree on the sign.", "top_over_the_free_atom": "The 4 functionals span 1.71 eV (31% of r²SCAN+rVV10's value), and agree on the sign."}, "rates": {"about": "log₁₀ of the passages a second of an atom at the upper landing, by Arrhenius's law with an assumed, and not calculated, attempt frequency of 10¹³ per second. It leaves out getting away on the far side, and the atom's leaving by easier ways.", "at_100_C": {"r²SCAN+rVV10": -79.8, "HSE06+rVV10": -73.0, "rev-vdW-DF2": -80.9, "RPBE": -85.2, "spread_in_decades": 12.2}, "at_400_C": {"r²SCAN+rVV10": -38.4, "HSE06+rVV10": -34.7, "rev-vdW-DF2": -39.0, "RPBE": -41.4, "spread_in_decades": 6.7}}, "landing_from_above": {"height_A": 3.73, "nearest_neighbours_A": {"S": [2.87, 2.87, 2.88]}, "guest_hirshfeld_moment_muB": 0.0, "guest_bader_charge_e": 0.74, "largest_move_of_a_sheet_atom_A": 0.03, "cell_moment_muB": {"r²SCAN+rVV10": 1.0, "HSE06+rVV10": 1.0, "rev-vdW-DF2": 1.0, "RPBE": 1.0}, "about_the_moments": "On the finer k-mesh r²SCAN+rVV10 gives the cell 0.56 μB, so these moments, and the splitting of any levels, come partly from the coarser one.", "highest_filled_and_lowest_empty_level_from_the_upper_vacuum_eV": {"r²SCAN+rVV10": [-4.02, -3.94], "HSE06+rVV10": [-4.1, -3.8]}}, "top_of_the_path": {"height_A": -1.16, "nearest_neighbours_A": {"S": [2.25], "Mo": [2.51, 3.05, 3.06]}, "guest_hirshfeld_moment_muB": 0.01, "guest_bader_charge_e": 0.88, "sheet_bonds_opened": ["Mo–S from 2.40 to 3.57 Å", "Mo–S from 2.40 to 4.74 Å"], "sheet_bonds_made": ["Mo–S from 3.98 to 2.64 Å", "Mo–S from 3.98 to 2.48 Å"], "largest_move_of_a_sheet_atom_A": 1.48, "cell_moment_muB": {"r²SCAN+rVV10": 1.0, "HSE06+rVV10": 1.0, "rev-vdW-DF2": 1.0, "RPBE": 1.0}, "highest_filled_and_lowest_empty_level_from_the_upper_vacuum_eV": {"r²SCAN+rVV10": [-5.52, -5.17], "HSE06+rVV10": [-5.83, -5.02]}, "energy_of_bending_the_sheet_alone_eV": 8.01}, "path": {"about": "From above to below, in r²SCAN+rVV10, without the finer mesh. Energies count from the landing from above, and the images' include the smearing's entropy.", "steps": [{"minimum_eV": 0.0, "height_A": 3.73, "nearest_neighbours_A": {"S": [2.87, 2.87, 2.88]}}, {"hop": "climbed", "top_eV": 6.97, "images_height_A": [3.73, 2.99, 1.67, 0.75, -0.16, -1.16, -2.02, -3.11, -3.73], "images_eV": [0.0, 2.0, 6.21, 6.9, 6.87, 6.97, 5.05, 1.6, 0.0], "images_cell_moment_muB": [1.0, 1.0, 1.0, 1.0, 1.0, 1.0, 1.0, 1.0, 1.0]}, {"minimum_eV": 0.0, "height_A": -3.73, "nearest_neighbours_A": {"S": [2.87, 2.87, 2.88]}}], "higher_paths_tops_eV": [7.57]}, "structures": {"about": "Cartesian positions in Å, from r²SCAN+rVV10, of the guest and of 24 of the sheet's atoms about its way.", "cell": [[14.276, 8.242, 0.0], [-14.276, 8.242, 0.0], [0.0, 0.0, 17.0]], "empty": ["Mo 3.17 1.83 0.00", "Mo 0.00 1.83 0.00", "S 1.59 0.92 1.56", "S 1.59 0.92 -1.56", "S 0.00 3.66 1.56", "S 0.00 3.66 -1.56", "Mo -3.17 -3.66 0.00", "S -1.59 -4.58 1.56", "S -1.59 -4.58 -1.56", "Mo 0.00 -3.66 0.00", "S 1.59 -4.58 1.56", "S 1.59 -4.58 -1.56", "Mo -1.59 -0.92 0.00", "S 0.00 -1.83 1.56", "S 0.00 -1.83 -1.56", "Mo 1.59 -0.92 0.00", "S 3.17 -1.83 1.56", "S 3.17 -1.83 -1.56", "Mo -4.76 -0.92 0.00", "S -3.17 -1.83 1.56", "S -3.17 -1.83 -1.56", "Mo -3.17 1.83 0.00", "S -1.59 0.92 1.56", "S -1.59 0.92 -1.56"], "landing_from_above": ["In -1.59 -0.92 3.75", "Mo 3.18 1.84 0.00", "Mo 0.02 1.84 0.01", "S 1.60 0.93 1.56", "S 1.59 0.92 -1.55", "S 0.01 3.67 1.55", "S 0.01 3.66 -1.55", "Mo -3.17 -3.69 0.01", "S -1.59 -4.60 1.56", "S -1.59 -4.59 -1.55", "Mo -0.01 -3.69 0.01", "S 1.59 -4.59 1.55", "S 1.58 -4.58 -1.55", "Mo -1.59 -0.92 0.02", "S 0.03 -1.85 1.56", "S 0.00 -1.83 -1.53", "Mo 1.60 -0.90 0.01", "S 3.19 -1.83 1.55", "S 3.17 -1.83 -1.55", "Mo -4.78 -0.90 0.01", "S -3.20 -1.85 1.56", "S -3.17 -1.83 -1.53", "Mo -3.19 1.84 0.01", "S -1.59 0.95 1.56", "S -1.59 0.92 -1.53"], "top_of_the_path": ["In -1.00 -1.26 -1.42", "Mo 3.17 1.79 -0.04", "Mo 0.03 1.94 -0.10", "S 1.54 0.80 1.39", "S 1.61 0.94 -1.67", "S 0.01 3.67 1.55", "S 0.00 3.82 -1.57", "Mo -3.25 -3.74 -0.10", "S -1.51 -4.49 1.39", "S -1.60 -4.62 -1.67", "Mo 0.20 -3.81 -0.25", "S 1.64 -4.59 1.49", "S 1.84 -4.82 -1.64", "Mo -2.86 -0.18 -0.14", "S 0.07 -1.87 1.01", "S 0.82 -2.30 -2.24", "Mo 1.81 -1.01 -0.25", "S 3.21 -1.87 1.49", "S 3.51 -1.94 -1.64", "Mo -5.14 -1.15 0.04", "S -3.29 -1.91 1.46", "S -3.63 -1.95 -1.69", "Mo -3.16 2.28 0.04", "S -1.57 1.06 1.46", "S -1.71 1.37 -1.69"]}, "run_times": ["relaxation with r²SCAN+rVV10 in our DFT code (3 atoms): 6 s on 8 vCPUs (AMD EPYC).", "starting structures, relaxed by the learned potential PET-MAD-S 1.6 (81 atoms): 48 s on 4 vCPUs (AMD EPYC).", "r²SCAN+rVV10 relaxations in our DFT code, with searches for lower electronic states, 9 runs (81 to 82 atoms): 88 to 691 s each on 16 vCPUs (AMD EPYC, Intel Xeon).", "a search for resting places and paths, by the learned potential PET-MAD-S 1.6 (82 atoms): 1,492 s on 8 vCPUs (AMD EPYC).", "r²SCAN+rVV10 climbing elastic band in our DFT code, with a search for lower electronic states at its top, 3 runs (82 atoms): 1,097 to 1,790 s each on 16 vCPUs (AMD EPYC).", "single points in our DFT code, with searches for lower electronic states, by r²SCAN+rVV10, rev-vdW-DF2, RPBE, 5 runs (1 to 82 atoms): 237 to 1,801 s each on 16 vCPUs (AMD EPYC, Intel Xeon 6975P-C).", "HSE06+rVV10 single point in our DFT code, started from r²SCAN+rVV10's, with searches for lower electronic states, 3 runs (81 to 82 atoms): 40 to 72 s each on one H200.", "single points in our DFT code, with searches for lower electronic states, by r²SCAN+rVV10 (81 atoms): 199 s on 16 vCPUs (AMD EPYC).", "HSE06+rVV10 single point in our DFT code, started from r²SCAN+rVV10's, with searches for lower electronic states (1 atoms): 30 s on one H100.", "r²SCAN+rVV10 relaxation of the solid metal in our DFT code (1 atoms): 17 s on 8 vCPUs (AMD EPYC)."]}